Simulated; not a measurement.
{"fragment": "Co(CH2CHCH2)(CO)3", "formula": "CoC6H5O3", "covered_by": "CO*, 6 in the cell, or 3.8 a nm²", "face": "CoSi(100)", "about": "Part of a network of reactions for the thermal atomic layer deposition of CoSi on itself. The slab was cut from the crystal at rev-vdW-DF2's lattice (a = 4.419 Å), and is 7.5 Å thick, with its lowest 50% of atoms held and Co and Si outermost. In rev-vdW-DF2 it had the lowest surface energy, by only 1 to 3%, of 29 endings of 6 low-index faces that aren't polar, each in its smallest cell, at chemical potentials midway between those of the film's equilibria with its two neighbouring solids. In rev-vdW-DF2's tests of this slab with Cl, CO and an adatom, a finer k-mesh than the energies' moved an energy of adsorption by up to 0.008 eV (0.5%), a wider cell (where the site was the same) by 0.005 eV (0.3%), and more held layers by 0.01 eV (0.7%), where the percentages are of those energies' mean size. The clean slab has no moment in rev-vdW-DF2, but r²SCAN+rVV10 has a magnetic state that is 20 meV an atom lower, which isn't used.", "method": "Plane-wave PAW DFT in our DFT code. rev-vdW-DF2 made the structures and vibrations, from starts that learned potentials proposed, and r²SCAN+rVV10, optB88-vdW and RPBE are single points on those structures. optB88-vdW is close kin to rev-vdW-DF2, so their agreement shows little. RPBE has no dispersion, so it binds large fragments too weakly, to the slab and to each other. A star marks what is adsorbed. Energies are electronic, with no zero-point energy unless they say so. PET-MAD ran with D3 dispersion. The slab is Co64Si64, with its lowest 64 atoms held, in a cell of 1.56 nm² by 27.5 Å, with a dipole correction. Its k-mesh is 2×2 shifted for structures and 2×2 shifted for energies, which are extrapolated from a Gaussian smearing of 0.2 eV. Each energy had a search for lower electronic states. rev-vdW-DF2's also tested for a magnet, and the other methods have spin only where it found one. In a bond or a structure the slab's atoms are marked (s) and the layer's (l), and z is from the slab's highest atom under the layer alone. Atoms count as bonded within 1.22 times the sum of their covalent radii plus 0.1 Å, and hollows of different stacking aren't told apart. Wavenumbers are with the slab held still, so by the reduced mass the stretch of a bond to one of its atoms is too low, by up to about half where that atom is much the lighter. The layer is held still too, so the stretch of a heavy atom's bond to one of its light atoms can be several times too low. The layer's copies are spectators, and whatever the equation names is added to them. Every structure has that same count, which stay whole on the slab but are arranged anew, and its energy is taken against the layer alone, as its own search arranged it, which needn't be the lowest way. What is added can squeeze the spectators into the rest of a small cell, which can cost more than on a wide face at this coverage. Only a metal atom that is added, bare or in a complex, may bond to spectators, and not if one of its ligands is their like. Any other bond to one counts as another species, and so as another step. Whether such a layer would form, or last at a process's temperature, isn't tested here.", "the_layer_alone_in_rev-vdW-DF2": {"copies_by_their_bonds": {"C to 1 Co": 6}}, "known_errors": ["Against 9 binding energies of H, O and small molecules on Ru, Rh and Ir, derived from measurements, the mean absolute error was 0.33 eV (29% of the mean size) in rev-vdW-DF2, 0.49 (43%) in r²SCAN+rVV10, 0.33 (29%) in optB88-vdW and 0.29 (25%) in RPBE. In rev-vdW-DF2, all of them were too strong. RPBE's error is mostly that of NH₃ and two alkanes, which it binds too weakly or not at all. In rev-vdW-DF2, 7 differences between them of over 0.2 eV (0.61 on average) were 25% off, and 100% had the right sign. So rev-vdW-DF2 missed our pass mark (0.2 eV and 25%, with differences under 50% off and 85% right in sign). Trends between faces are barely tested. No measured case had a halogen, a precursor or a large ligand, or was on Mo or a compound.", "In all 26 whole reactions that were checked against tabulated enthalpies (of metal halides, carbonyls and RuO₄), all four methods put the way from the gaseous precursor to the film too far uphill, by a mean 1.6 to 1.9 eV a molecule (47% to 57% of the mean size). Their spread doesn't show this error, and how it's shared among the steps is unknown.", "That check is of clean faces. Among spectators only two values were checked, water's binding among O on Ru and CO's barrier to burning among O on Rh (with 0.44 of a layer, against the measured 0.5), and the mean absolute error was 0.18 eV (20% of the mean size) in rev-vdW-DF2, 0.33 (37%) in r²SCAN+rVV10, 0.18 (21%) in optB88-vdW and 0.27 (30%) in RPBE. These are too few for a pass.", "A lower arrangement may exist. A fragment that is no step's reactant has seldom had such a start.", "Of 161 random states and tops on covered faces, a search twice as long from another seed found one lower by over 0.1 eV for 29 (18%), by 1.12 eV at most, and only a higher one for 25. It found one for 1 of the 2 that had none.", "In 14 random cases with no spin in the narrower cells, VASP's r²SCAN+rVV10 gave the saddles' heights over their two ends within 0.008 eV of this program's on average (1.0% of their mean size), and 0.04 eV at worst."], "search": "The learned potential PET-MAD relaxed 56 starts, and then 32 changes to the lowest. The starts brought the free molecule down onto the layer or into a hole in it, or took its poses from the clean face, so a lower form may lie behind a barrier. Another learned potential relaxed the lowest again. DFT relaxed 2 of the proposed structures.", "reaction": "Co(CH2CHCH2)(CO)3(g) → Co(CH2CHCH2)(CO)3*", "its_energy_eV": {"covered": {"rev-vdW-DF2": -2.2, "r²SCAN+rVV10": -2.56, "optB88-vdW": -2.17, "RPBE": 0.05, "range": "2.61 eV, 150% of their mean size (0.39 eV without RPBE)", "signs": "differ, but only by RPBE's"}}, "entrance": "PET-MAD pressed the molecule through the layer onto the slab and lifted it off in several ways, and DFT relaxed only the highest point of the lowest one or two, with the height of its centre held and springs that keep its bonds from stretching far, which can raise it. A point whose layer then moved by over 0.8 Å is passed over, so the easiest way in may be lower. It lay 4.3 Å from the slab, and at -0.19 eV against the free molecule in rev-vdW-DF2. So no clear barrier over the gas was seen, but the potential may hide one further in.", "in_rev-vdW-DF2": {"bonded": "Co to 2 Co and 1 Si; C to 1 Co (×2); C to 1 Co and 1 Si; O to 1 Si", "bonds_to_the_slab_Å": {"Co1–Si(s)": [2.17], "Co1–Co(s)": [2.63, 2.7], "C2–Co(s)": [2.08], "C10–Co(s)": [1.86], "C10–Si(s)": [2.32], "O11–Si(s)": [1.84], "C14–Co(s)": [1.83]}, "own_bonds_Å": {"Co1–C5": 2.23, "C2–C5": 1.45, "Co1–C7": 2.05, "C5–C7": 1.42, "Co1–C10": 1.82, "C10–O11": 1.27, "Co1–C12": 1.78, "C12–O13": 1.15, "Co1–C14": 2.15, "C14–O15": 1.17}, "bader_charge_e": -1.13, "bader_charges_e": {"Co1": 0.35, "C2": -0.14, "C5": -0.08, "C7": -0.11, "C10": 0.41, "O11": -1.29, "C12": 0.94, "O13": -1.1, "C14": 0.79, "O15": -1.09}, "work_function_eV": {"the_layer_alone": 5.58, "with_it": 5.41}, "to_the_nearest_spectators_Å": ["O11–C(l) 2.90", "H3–C(l) 2.91", "O11–C(l) 2.91"], "structure_Å": "Co1 0.00 0.00 1.68; C2 -1.61 2.60 1.96; H3 -2.55 3.10 2.20; H4 -0.77 3.31 2.00; C5 -1.39 1.39 2.73; H6 -2.29 0.81 2.95; C7 -0.20 1.06 3.43; H8 -0.27 0.36 4.26; H9 0.58 1.81 3.54; C10 1.11 1.33 1.12; O11 1.88 2.20 1.63; C12 -0.90 -1.33 2.46; O13 -1.46 -2.12 3.08; C14 1.78 -1.20 1.81; O15 2.43 -1.32 2.78; Co(s) 0.76 1.07 -0.68; Si(s) -0.96 -0.57 -0.18; Co(s) 1.45 -1.46 0.03; Co(s) -1.79 1.77 0.06; Si(s) 2.50 2.81 0.01; C(l) 1.53 5.07 1.69; C(l) -4.72 4.98 1.74; C(l) 4.77 1.79 1.69"}, "notes": ["So that value says nothing of the layer's effect, and isn't given."], "run_times": ["a search for a fragment's layers with the learned potential PET-MAD (192 atoms): 13,834 s on 16 vCPUs (Intel Xeon).", "anneals by molecular dynamics, and relaxations with a learned potential, and not DFT (140 atoms): 121 s on one shared H100.", "relaxations with a learned potential, and not DFT, 2 runs (140 to 155 atoms): 2 to 3 s each on one shared H100.", "rev-vdW-DF2 relaxation of a slab in our DFT code, 6 runs (140 to 155 atoms): 187 to 1,295 s each on 16 vCPUs (AMD EPYC, Intel Xeon).", "rev-vdW-DF2 single point on a slab in our DFT code, with a search for lower electronic states, 7 runs (140 to 155 atoms): 71 to 7,087 s each on 16 vCPUs (AMD EPYC, Intel Xeon).", "a search for a fragment's poses with the learned potential PET-MAD (143 atoms): 3,067 s on 16 vCPUs (AMD EPYC).", "a search for a fragment's poses among spectators with the learned potential PET-MAD (155 atoms): 2,087 s on 16 vCPUs (AMD EPYC).", "r²SCAN+rVV10 single point on a slab in our DFT code, with a search for lower electronic states, 4 runs (140 to 155 atoms): 411 to 952 s each on 16 vCPUs (AMD EPYC, Intel Xeon).", "optB88-vdW single point on a slab in our DFT code, with a search for lower electronic states, 4 runs (140 to 155 atoms): 54 to 159 s each on 16 vCPUs (AMD EPYC, Intel Xeon).", "RPBE single point on a slab in our DFT code, with a search for lower electronic states, 4 runs (140 to 155 atoms): 54 to 92 s each on 16 vCPUs (AMD EPYC).", "rev-vdW-DF2 force constants of an adsorbate by finite differences in our DFT code, 3 runs (155 atoms): 1,420 to 2,110 s each on 16 vCPUs (AMD EPYC, Intel Xeon).", "rev-vdW-DF2 relaxation with a molecule's height held in our DFT code, with the learned potential PET-MAD choosing the steps, 2 runs (155 atoms): 295 to 506 s each on 16 vCPUs (AMD EPYC)."]}